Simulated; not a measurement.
{"formula": "Lu2SiO5", "space_group": "C2/c", "property": "surface energy and band edges", "of": {"face": "(1 0 -1)", "termination": "O, with O at 0.23 Å and Lu at 0.45 Å beneath it as cut"}, "method": {"name": "r²SCAN on a slab, with HSE06 for the band edges that are marked so", "program": "dft", "known_error": "In our tests on ten faces, ionisation energies were on average 0.4 eV off in HSE06 and 0.8 in r²SCAN, and up to 1.1 and 1.7 too low (MgO), and seven faces' affinities 0.3 and 0.4 eV off on average, and up to 0.9 and 1.2; the surface energy is untested."}, "notes": ["The band edges are the crystal's own, and leave out the face's states in the gap.", "The cut breaks 14.6 Lu–O (2.15 to 2.29 Å) bonds per nm², for the two new faces together.", "The slab is bare and stoichiometric. A learned potential (PET-OMat) chose its cut and starting positions, from which r²SCAN relaxed it, with its middle held. A reconstruction may have been missed.", "The remaining notes are on the crystal's structure and ground state.", "The gap in r²SCAN is typically 20 to 30% too narrow, by our tests."], "values": {"surface_energy_J_per_m2": 1.15, "ionisation_energy_eV": 7.44, "electron_affinity_eV": 2.42, "ionisation_energy_hse06_eV": 8.34, "electron_affinity_hse06_eV": 2.09, "gap_at_face_eV": 4.59, "filled_surface_states_above_valence_top_eV": 0.33, "empty_surface_states_below_conduction_bottom_eV": 0.11, "tensile_surface_stress_averaged_over_directions_N_per_m": 0.8, "outer_atoms_move_out_from_slab_middle_A": {"O": -0.12}}, "structure": {"cell": {"a": 14.256, "b": 6.641, "c": 10.225, "beta": 122.16}, "sites": [["Lu", "8f", 0.0371, 0.2438, 0.4675], ["Lu", "8f", 0.1408, 0.1225, 0.8371], ["Si", "8f", 0.1823, 0.4076, 0.3067], ["O", "8f", 0.0177, 0.0969, 0.8976], ["O", "8f", 0.0889, 0.4918, 0.1367], ["O", "8f", 0.1203, 0.2108, 0.325], ["O", "8f", 0.2018, 0.1502, 0.6769], ["O", "8f", 0.202, 0.4281, 0.9367]], "relaxed_in": "r²SCAN", "starting_structure": "a measured one from the Crystallography Open Database", "slab": {"atoms": 160, "thickness_A": 25.0, "surface_cell": {"a": 6.64, "b": 12.35, "gamma": 90.0}}}, "ground_state": {"method": "r²SCAN", "program": "dft", "energy_above_hull_meV_per_atom": 0, "magnetic_order": "none"}, "notes_on_the_results": {"notes": ["The remaining notes are on the crystal's structure and ground state.", "An estimate puts this formula's other structure higher. It rests on a stored DFT result in the DFT code's r²SCAN."]}, "run_times": {"this_property": ["The learned potential PET-OMat, first guess at the structure, which DFT may not use (32 atoms): 8 s on 4 vCPUs (Intel Xeon).", "The learned potential PET-OMat, screening and relaxations of candidate slabs, 4 runs: from 2.6 min (at most 128 atoms, 1 face) to 13 min (at most 128 atoms, 13 faces) on 16 vCPUs, summing to 23 min.", "r²SCAN relaxation in a fixed cell, 8 runs (cell with vacuum): from 32 s (64 atoms, 9 k-points, 6 steps) to 2.4 min (160 atoms, 6 k-points, 6 steps) on 16 vCPUs, summing to 9.9 min.", "r²SCAN single point, 14 runs: from 11 s (32 atoms, 40 k-points) to 1.9 min (160 atoms, 8 k-points, cell with vacuum) on 16 vCPUs (AMD EPYC), summing to 9.1 min.", "r²SCAN single point (32 atoms, 36 k-points): 30 s on 4 vCPUs (AMD EPYC).", "r²SCAN single point with band energies, 4 runs (cell with vacuum): from 87 s (96 atoms, 12 k-points, bands at 20 k-points) to 3.7 min (160 atoms, 8 k-points, bands at 14 k-points) on 16 vCPUs (AMD EPYC), summing to 9.1 min.", "r²SCAN single point with band energies, 2 runs (32 atoms, bands at 1 k-point): 11 s (16 k-points) and 15 s (24 k-points) on 4 vCPUs (AMD EPYC).", "HSE06 single point (32 atoms, 16 k-points): 17 s on 16 vCPUs (AMD EPYC 9R45).", "HSE06 single point (96 atoms, 2 k-points, cell with vacuum): 59 min on 32 vCPUs (AMD EPYC).", "HSE06 single point, 3 runs (64 atoms, 4 k-points, cell with vacuum): 71 to 79 min each on 16 vCPUs (AMD EPYC), summing to 3.8 h.", "Together these used 106 vCPU-hours.", "These runs were for 4 cuts of its faces together."]}}